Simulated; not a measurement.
{"formula": "Ba7Ge(BO3)6", "space_group": "R-3", "property": "band gap under pressure", "method": {"name": "r²SCAN, from cells of slightly less and more volume with the shape and atoms relaxed, at 0 K", "program": "dft", "known_error": "In our tests of r²SCAN on nine mostly stiff crystals without moments, the gap's dE/d ln V was on average 1.0 eV from the measured one and its dE/dP 7 meV per GPa, though a soft crystal's error per GPa can be many times that."}, "notes": ["The remaining notes are on the crystal's structure and ground state.", "The gap in r²SCAN is typically 20 to 30% too narrow, by our tests."], "structure": {"cell": {"a": 13.019, "c": 9.494}, "sites": [["Ba", "3a", 0, 0, 0], ["Ba", "18f", 0.0362, 0.4694, 0.2989], ["Ge", "3b", 0, 0, 0.5], ["B", "18f", 0.0575, 0.1856, 0.2571], ["O", "18f", 0.0101, 0.2532, 0.212], ["O", "18f", 0.0285, 0.1375, 0.3948], ["O", "18f", 0.0338, 0.8643, 0.1776]], "relaxed_in": "r²SCAN", "starting_structure": "a guess, made by putting other elements into another crystal's structure, and relaxing or resizing it with learned potentials"}, "values": {"gap_slope_with_pressure_meV_per_GPa": 74.8, "gap_slope_with_log_volume_eV": -5.34, "least_direct_gap_slope_with_log_volume_eV": -5.65, "hydrostatic_bulk_modulus_GPa": 71.4}, "ground_state": {"method": "r²SCAN", "program": "dft", "energy_above_hull_meV_per_atom": 9, "band_gap_eV": 4.66, "magnetic_order": "none"}, "notes_on_the_results": {"notes": ["With 2% less and more volume (steps of 0.02 in ln V), and the shape and atoms relaxed, the pressure changes by +1.50 and −1.35 GPa, which is a bulk modulus of 71.4 GPa. Each 1% of volume changes a by 0.44% and c by 0.12%.", "The r²SCAN gap changes by +107 meV when squeezed and by −107 meV when stretched, so dE/d ln V is −5.34 eV and dE/dP is 74.8 meV per GPa.", "The least direct gap changes by +114 meV when squeezed and by −112 meV when stretched, so its dE/d ln V is −5.65 eV and its dE/dP is 79.2 meV per GPa."]}, "run_times": {"this_property": ["r²SCAN relaxation in a fixed cell, 5 runs (32 atoms, 100 k-points): from 19 s (1 step) to 39 s (6 steps) on 16 vCPUs (Intel Xeon), summing to 2.3 min.", "r²SCAN single point with band energies, 3 runs (32 atoms, 3×3×3 k-mesh, bands at 30 k-points): 6 to 13 s each on 16 vCPUs, summing to 26 s.", "Together these used 43 vCPU-minutes."]}}